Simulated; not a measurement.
{"formula": "Ni3PtO2(BO3)2", "space_group": "C2/m", "property": "altermagnetism and spin splitting", "method": {"name": "r²SCAN+U (U = 2.4 eV on Ni)", "program": "dft", "known_error": "Its classing of a given order agreed with a second analysis for all 137 antiferromagnets in our tests, so it is as sure as the calculated order and structure."}, "notes": ["These values belong to the calculated collinear order, which may well not be the real one, and another order would have others.", "The values leave out spin–orbit coupling.", "The remaining notes are on the crystal's structure and ground state.", "In our tests on oxides of divalent Mn or Ni, the gap in r²SCAN with a U was mostly too narrow, by up to 1.8 eV.", "r²SCAN+U can choose the wrong magnetic order, or give one to a crystal that really has none."], "structure": {"cell": {"a": 16.596, "b": 3.111, "c": 5.221, "beta": 90.97}, "sites": [["Ni", "2a", 0, 0, 0], ["Ni", "4i", 0.1834, 0, 0.344], ["Pt", "2d", 0, 0.5, 0.5], ["B", "4i", 0.3488, 0, 0.1494], ["O", "4i", 0.0589, 0, 0.3418], ["O", "4i", 0.3074, 0, 0.373], ["O", "4i", 0.3203, 0, 0.9087], ["O", "4i", 0.4359, 0, 0.1693]], "relaxed_in": "r²SCAN+U (U = 2.4 eV on Ni)", "starting_structure": "a guess, made by putting other elements into another crystal's structure, and relaxing or resizing it with learned potentials"}, "values": {"is_altermagnet": false, "largest_spin_moment_within_a_sphere_μB": 1.71}, "ground_state": {"method": "r²SCAN+U", "program": "dft", "energy_above_hull_meV_per_atom": 0, "magnetic_order": "antiferromagnetic"}, "notes_on_the_results": {"notes": ["In the calculated order, spins are parallel out to 3.14 Å, and opposed in all of the Ni1–Ni2 pairs at 3.51 Å and in all of the Ni2–Ni2 pairs at 4.53 Å. An element's sites are numbered as they come in the structure. The real crystal's pattern can be another.", "It isn't an altermagnet, since a translation takes one spin's atoms to the other's, which makes the two spins' bands the same at every k-point. None of the orders that were searched is one."]}}